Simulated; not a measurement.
{"formula": "Ba2V2Te2O11", "space_group": "P2_1/m", "property": "an insulator's band gap by Slater's half-occupation idea, a semilocal stand-in for GW", "method": {"name": "the DFT-1/2 method, starting from the crystal as relaxed in r²SCAN", "program": "VASP 6.6.1; Quantum ESPRESSO 7.5 for the free atoms' tabulated potentials", "run_in": "PBEsol-1/2", "in_general": "Ferreira, Marques and Teles's method (2008) adds to PBEsol the change in an atom's potential on losing half an electron, cut off to give the widest gap. It is self-consistent, without spin–orbit coupling. Against Tran and Blaha's measured gaps (2017), ours average 0.3 eV too wide for 32 semiconductors (at worst 1.0), and too narrow for five wide-gap oxides (0.5), seven wide-gap halides (1.0), and copper(I) oxide and halides (0.9). Quantum ESPRESSO's atomic code gives that change in the potential, and VASP the levels. Our own scripts trim the change, add it to the PAW data, choose the shells and radii, and find the band edges.", "caveats": ["Its base functional and its rule for d shells were kept here partly because the alternatives overshot measured gaps further, and this crystal may have been among those compared."]}, "caution": "Some of these results are doubtful; see the notes after them.", "structure": {"cell": {"a": 7.525, "b": 7.684, "c": 9.629, "beta": 93.81}, "sites": [["Ba", "2e", 0.1313, 0.25, 0.3556], ["Ba", "2e", 0.8662, 0.25, 0.9275], ["V", "2e", 0.3887, 0.25, 0.0754], ["V", "2e", 0.6854, 0.25, 0.5131], ["Te", "4f", 0.289, 0.0359, 0.7382], ["O", "2e", 0.1959, 0.25, 0.6464], ["O", "2e", 0.3385, 0.25, 0.8896], ["O", "2e", 0.4846, 0.25, 0.4346], ["O", "2e", 0.6145, 0.25, 0.1175], ["O", "2e", 0.6787, 0.25, 0.6832], ["O", "4f", 0.082, 0.5195, 0.8195], ["O", "4f", 0.1949, 0.5676, 0.5507], ["O", "4f", 0.2957, 0.0751, 0.1422]], "relaxed_in": "r²SCAN", "starting_structure": "a measured one from the Crystallography Open Database"}, "values": {"band_gap_in_PBEsol-1/2_in_eV": 3.63, "excess_of_the_least_direct_gap_over_the_band_gap_in_PBEsol-1/2_in_eV": 0}, "notes_on_the_results": {"notes": ["Band gap in PBEsol-1/2, by VASP, on the structure that r²SCAN gave: 3.63 eV, direct, at the zone-boundary point k = (0.5, 0, 0). Here k is in the reciprocal axes of the conventional cell.", "In plain PBEsol, the valence top's projection on the atoms' orbitals is 80% O p. Half an electron was taken from O 2p.", "The radius was scanned on a coarser k-mesh, where plain PBEsol gives a gap of 3.24 eV. With O 2p's potential cut off at 1.06, 1.24 and 1.45 Å, the gap is 3.59, 3.63 and 3.53 eV, so 1.20 Å was taken, at the peak of a curve through those.", "With the correction, Te 5s holds 15% of the top on that mesh, short of the quarter from which a shell is corrected. Correcting it too would give 4.10 eV there, in place of 3.63. That threshold is only a convention, and a like crystal may fall on its other side.", "With the correction, the projection is 71% O p, 14% Te s and 12% Te p at the valence top, and 80% V d and 18% O p at the conduction bottom.", "Band gap in r²SCAN itself, by our DFT code in the ground state: 3.55 eV, indirect, from the zone-boundary point k = (0.5, 0, 0) to the zone-boundary point k = (0.5, 0, −0.5)."]}, "run_times": {"this_calculation": ["VASP, PBEsol-1/2 ground state and band-edge search, with the coarser runs that choose the correction (34 atoms, 3×3×3 k-mesh): 60 min on 16 vCPUs (AMD EPYC)."]}}